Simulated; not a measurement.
{"material": "amorphous Si₅₀Al₃₄P₁₆ oxide", "family": "silicate glasses and oxynitrides", "design": {"base": "Si", "second": "Al", "second_percent": 34, "third": "P", "third_percent": 16, "fourth": null, "fourth_percent": 0, "nitrogen": 0}, "nominal_atomic_percent": {"Al": 11.68, "O": 65.64, "P": 5.5, "Si": 17.18}, "method": "One cell of this glass, which learned potentials quenched from the melt and DFT then relaxed. One cell's values scatter about the glass's. Springs kept the hot anions from pairing. So fast a quench leaves more disorder than a real glass has, and the composition may really crystallise or unmix. VASP then calculated the cells in r²SCAN+rVV10 at one k-point, without spin. A cell counts as relaxed if no force is over 0.15 eV/Å. A learned potential proposes how the ions follow a strain or a field, and directions in which it slides are pinned. That can leave one cell's modulus a fifth too high. The moduli are Voigt's averages, an upper bound. Neighbours are counted within 1.32 times the cation's usual distance to its three nearest anions, and their means are over the cations. The mean bond length averages each kind of bond's median. The formation energy is from the elements' crystals and molecules, whose runs had their own cutoff and k-meshes, with no correction. The electrons' responses are plain r²SCAN's. The spectrum is of independent electrons on a finer mesh, with the empty bands raised by HSE06's shift. Tauc's line is fitted where α is 30,000 to 200,000 per cm, and no gap is given where it ends well below the cells' lowest transitions. The index is at 633 nm, from ε∞ in a finite field, with that spectrum's dispersion.", "check_against_measurements": {"summary": "Against measurements on dense films and bulk glasses of oxides and oxynitrides, this method's mean error, and its root-mean-square error in a change, were: density 1% low and 5% (45 cases); Young's modulus 18% low and 21% (29 cases); index 1% high and 3% (34 cases); dielectric constant κ 3% low and 37% (76 cases); Tauc gap 13% low and 23% (31 cases, and 1 with no value). Over amorphous materials of all sorts, they were 1% high and 2% for 50 bond lengths, and 1% high and 13% for 53 coordination numbers. No formation energy or thermal conductivity was compared.", "properties": {"density": {"bar": "met", "least_change_taken_as_resolved": "12%"}, "Young's modulus": {"bar": "missed, with an error in a change of 21% (23% among films), against a bar of 11% and 64% for predicting no change", "least_change_taken_as_resolved": "26%"}, "refractive index": {"bar": "missed, with an error in a change of 4.1% among films, against a bar of 3.5% and 19% for predicting no change", "least_change_taken_as_resolved": "7%"}, "dielectric constant κ": {"bar": "missed, with an error in a change of 37% (45% among films), against a bar of 15% and 90% for predicting no change", "least_change_taken_as_resolved": "57%"}, "Tauc gap": {"bar": "missed, with an error in a change of 23%, against a bar of 9% and 39% for predicting no change", "least_change_taken_as_resolved": "26%"}, "mean bond length": {"bar": "missed, with an error in a change of 2.7% among films, against a bar of 2% and 22% for predicting no change", "least_change_taken_as_resolved": "4%"}, "mean coordination number": {"bar": "missed, with an error in a change of 13% (15% among films), against a bar of 10% and 69% for predicting no change", "least_change_taken_as_resolved": "17%"}}}, "atoms_in_the_cell": {"Al": 11, "O": 63, "P": 5, "Si": 17}, "density_g_per_cm3": 2.323, "youngs_modulus_gpa": 63.463, "mean_coordination": 4.0, "mean_bond_length_angstrom": 1.648, "formation_energy_ev_per_atom": -2.91, "bulk_modulus_gpa": 40.509, "shear_modulus_gpa": 25.613, "failures": [], "structure_from_the_learned_potential": {"cubic_cell_side_angstrom": 11.157, "positions_angstrom": {"Al": [[3.162, 6.919, 2.878], [1.576, 5.67, 8.036], [8.239, 3.171, 8.459], [5.793, 4.982, 7.125], [3.261, 6.07, 10.939], [6.402, 7.862, 5.65], [7.33, 2.749, 0.33], [9.739, 4.083, 2.691], [10.361, 9.001, 4.242], [0.025, 9.395, 7.04], [3.533, 9.991, 0.302]], "O": [[3.755, 2.557, 9.372], [10.912, 8.385, 5.697], [6.225, 4.172, 0.055], [4.737, 1.038, 2.816], [10.542, 5.417, 2.062], [0.72, 10.046, 3.576], [9.149, 10.208, 4.087], [3.162, 8.172, 5.779], [4.58, 3.807, 6.994], [4.745, 5.826, 9.998], [5.025, 10.196, 1.113], [0.519, 8.7, 10.155], [10.577, 2.883, 3.538], [3.093, 10.496, 4.908], [9.526, 4.169, 7.956], [2.687, 2.07, 6.962], [7.157, 10.874, 8.003], [7.577, 2.166, 7.243], [4.023, 3.55, 2.245], [3.521, 6.93, 1.215], [0.514, 7.284, 1.035], [8.24, 2.698, 10.08], [3.049, 8.835, 10.162], [2.564, 4.541, 0.198], [9.661, 9.717, 7.863], [2.68, 5.838, 6.759], [0.27, 0.903, 1.944], [6.49, 1.379, 0.95], [5.187, 1.195, 6.762], [5.209, 6.62, 6.509], [9.365, 7.683, 10.984], [6.917, 10.725, 2.848], [7.662, 8.787, 9.366], [10.327, 7.642, 3.098], [5.276, 9.081, 4.934], [1.54, 8.785, 8.02], [6.573, 4.73, 8.752], [7.121, 6.416, 10.559], [3.95, 2.557, 4.767], [7.109, 4.646, 6.117], [9.387, 5.901, 5.972], [2.086, 10.218, 1.231], [7.141, 0.118, 5.474], [3.864, 6.127, 4.28], [10.642, 9.686, 1.199], [1.435, 6.446, 3.156], [1.693, 1.507, 9.437], [7.465, 8.576, 6.753], [2.117, 6.742, 9.516], [8.454, 4.388, 3.959], [0.025, 6.291, 7.845], [2.888, 1.934, 0.527], [3.382, 8.635, 3.319], [1.503, 3.199, 2.251], [8.307, 3.314, 1.834], [1.478, 1.302, 4.206], [0.757, 10.801, 6.21], [1.597, 4.039, 8.545], [8.755, 6.583, 8.539], [6.129, 3.23, 3.556], [8.259, 1.605, 3.794], [3.698, 0.132, 10.231], [7.287, 6.8, 4.579]], "P": [[6.151, 5.258, 10.162], [3.771, 9.116, 4.702], [1.832, 8.322, 9.421], [0.14, 6.687, 2.43], [3.052, 1.467, 10.235]], "Si": [[2.75, 3.411, 1.279], [2.34, 2.683, 8.392], [1.491, 10.976, 4.835], [7.664, 2.999, 3.356], [8.04, 5.52, 5.179], [5.809, 0.222, 1.853], [8.05, 9.511, 7.925], [9.736, 5.701, 7.562], [3.67, 6.577, 5.801], [6.786, 0.828, 6.89], [10.728, 8.375, 0.267], [0.665, 2.059, 3.024], [4.185, 2.396, 6.356], [7.888, 0.02, 4.06], [0.699, 10.512, 1.923], [4.671, 2.551, 3.346], [8.253, 7.383, 9.819]]}}, "structure_relaxed_by_dft": {"cubic_cell_side_angstrom": 11.146, "positions_angstrom": {"Al": [[3.175, 6.908, 2.863], [1.567, 5.669, 8.032], [8.201, 3.191, 8.459], [5.788, 4.968, 7.114], [3.265, 6.062, 10.908], [6.392, 7.858, 5.648], [7.351, 2.737, 0.338], [9.734, 4.077, 2.69], [10.359, 8.994, 4.247], [0.031, 9.381, 7.036], [3.531, 9.968, 0.297]], "O": [[3.748, 2.544, 9.36], [10.912, 8.369, 5.696], [6.232, 4.148, 0.049], [4.722, 1.044, 2.805], [10.547, 5.414, 2.086], [0.721, 10.033, 3.57], [9.151, 10.202, 4.083], [3.156, 8.161, 5.769], [4.574, 3.795, 6.998], [4.751, 5.793, 9.97], [5.022, 10.187, 1.105], [0.518, 8.672, 10.133], [10.561, 2.881, 3.556], [3.096, 10.482, 4.895], [9.493, 4.179, 7.944], [2.673, 2.056, 6.964], [7.151, 10.869, 8.008], [7.533, 2.184, 7.25], [3.999, 3.562, 2.252], [3.527, 6.927, 1.196], [0.518, 7.271, 1.033], [8.264, 2.692, 10.074], [3.038, 8.829, 10.145], [2.562, 4.539, 0.179], [9.653, 9.688, 7.871], [2.681, 5.836, 6.764], [0.253, 0.904, 1.943], [6.496, 1.381, 0.962], [5.165, 1.179, 6.757], [5.209, 6.613, 6.505], [9.359, 7.653, 10.963], [6.897, 10.708, 2.863], [7.635, 8.781, 9.372], [10.341, 7.643, 3.098], [5.267, 9.073, 4.94], [1.545, 8.776, 8.008], [6.588, 4.692, 8.738], [7.115, 6.385, 10.534], [3.94, 2.558, 4.766], [7.098, 4.652, 6.096], [9.385, 5.897, 5.95], [2.079, 10.206, 1.218], [7.142, 0.12, 5.483], [3.87, 6.122, 4.273], [10.625, 9.673, 1.189], [1.453, 6.45, 3.145], [1.678, 1.513, 9.455], [7.442, 8.569, 6.763], [2.123, 6.733, 9.496], [8.443, 4.395, 3.946], [0.018, 6.295, 7.842], [2.906, 1.934, 0.531], [3.388, 8.622, 3.313], [1.475, 3.201, 2.224], [8.309, 3.314, 1.829], [1.493, 1.3, 4.186], [0.764, 10.788, 6.206], [1.587, 4.04, 8.538], [8.727, 6.593, 8.509], [6.118, 3.233, 3.547], [8.24, 1.607, 3.796], [3.684, 0.128, 10.218], [7.287, 6.815, 4.569]], "P": [[6.153, 5.227, 10.145], [3.767, 9.103, 4.694], [1.831, 8.311, 9.403], [0.155, 6.686, 2.431], [3.047, 1.462, 10.233]], "Si": [[2.736, 3.415, 1.27], [2.318, 2.677, 8.393], [1.493, 10.964, 4.825], [7.653, 3.002, 3.352], [8.034, 5.525, 5.16], [5.803, 0.221, 1.854], [8.039, 9.501, 7.933], [9.718, 5.707, 7.545], [3.669, 6.567, 5.798], [6.766, 0.83, 6.892], [10.716, 8.36, 0.259], [0.658, 2.061, 3.021], [4.168, 2.388, 6.354], [7.882, 0.021, 4.062], [0.692, 10.502, 1.915], [4.655, 2.557, 3.341], [8.237, 7.372, 9.808]]}}, "run_times": ["melt and quench on the learned potential PET-MAD-S 1.6 (with VASP's single points, to correct its pressure), 6 runs (96 to 102 atoms): 3,460 to 9,320 s each on 4 vCPUs (AMD EPYC, Intel Xeon).", "r²SCAN+rVV10 relaxation in VASP, 6 runs (96 to 102 atoms): 373 to 1,017 s each on 16 vCPUs (AMD EPYC).", "r²SCAN response to a field in VASP, 4 runs (96 to 102 atoms): 515 to 1,625 s each on 16 vCPUs (AMD EPYC, Intel Xeon).", "r²SCAN+rVV10 force constants in VASP, 4 runs (96 to 102 atoms): 367 to 770 s each on 16 vCPUs (AMD EPYC, Intel Xeon).", "r²SCAN+rVV10 elastic constants in VASP, 6 runs (96 to 102 atoms): 689 to 1,174 s each on 16 vCPUs (AMD EPYC, Intel Xeon).", "HSE06 levels in VASP, 4 runs (96 to 102 atoms): 126 to 177 s each on 16 vCPUs (AMD EPYC, Intel Xeon).", "r²SCAN optical spectrum in VASP, 4 runs (96 to 102 atoms): 908 to 1,026 s each on 16 vCPUs (AMD EPYC).", "r²SCAN response to a field in VASP (again, by damped steps, as the Born charges had missed their sum rule) (96 atoms): 2,091 s on 16 vCPUs (AMD EPYC)."]}